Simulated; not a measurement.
{"formula": "CuIrAsO6", "space_group": "C2/c", "property": "altermagnetism and spin splitting", "method": {"name": "r²SCAN+U (U = 3 eV on Cu)", "program": "dft", "known_error": "Its classing of a given order agreed with a second analysis for all 137 antiferromagnets in our tests, so it is as sure as the calculated order and structure."}, "notes": ["These values belong to the calculated collinear order, which may well not be the real one, and another order would have others.", "In the calculated order, spins are opposed in half of the Cu–Ir pairs at 3.55 Å and in all at 3.62 Å. The real crystal's pattern can be another.", "The values leave out spin–orbit coupling.", "The remaining notes are on the crystal's structure and ground state.", "The magnetic orders were compared without spin–orbit coupling, which is strong on Ir, and can change which is lowest.", "r²SCAN+U can choose the wrong magnetic order, or give one to a crystal that really has none.", "Where Cu is beyond divalent, the gap and the moments can be false: r²SCAN with a U gave both to LaCuO₃, whose films are paramagnetic metals (Wang et al., arXiv:2504.07369, 2025).", "With a U, an order of the d orbitals can distort a crystal far more than it really does."], "caution": "The crystal's structure or ground state is in some doubt; see the notes after the results.", "values": {"is_altermagnet": false, "largest_spin_moment_within_a_sphere_μB": 0.74, "best_other_order_less_best_altermagnet_meV_per_magnetic_atom": -4.6}, "structure": {"cell": {"a": 4.849, "b": 8.859, "c": 8.796, "beta": 91.68}, "sites": [["Cu", "4a", 0, 0, 0], ["Ir", "4e", 0, 0.3139, 0.25], ["As", "4e", 0, 0.6387, 0.25], ["O", "8f", 0.15, 0.486, 0.3668], ["O", "8f", 0.1732, 0.2088, 0.8613], ["O", "8f", 0.1922, 0.1493, 0.3672]], "relaxed_in": "r²SCAN+U (U = 3 eV on Cu)", "starting_structure": "a calculated one from the Alexandria database"}, "ground_state": {"method": "r²SCAN+U", "program": "dft", "energy_above_hull_meV_per_atom": 73, "magnetic_order": "antiferromagnetic"}, "notes_on_the_results": {"notes": ["It isn't an altermagnet, since a translation takes one spin's atoms to the other's, which makes the two spins' bands the same at every k-point. Of the orders that were searched, the best altermagnet lies 4.6 meV per Cu or Ir atom higher. That compares the best order of each sort on the structure and k-points of the search's rougher runs, and so leaves out what each gains by relaxing.", "The remaining notes are on the crystal's structure and ground state.", "The crystal's relaxation began in space group P-31c with 18 atoms in the primitive cell, and didn't keep that symmetry.", "The ground state's band edges weren't searched for again with spin–orbit coupling, so its gap with that may be too wide.", "The crystal has moments on Ir, which has no U, and in our tests on such compounds the gap in r²SCAN+U was typically a third of HSE06's."]}}